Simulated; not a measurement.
{"formula": "ScMn6Ga6", "space_group": "Imm2", "property": "magnetic moments under pressure", "method": {"name": "r²SCAN, from cells of slightly less and more volume with the shape and atoms relaxed, at 0 K", "program": "dft", "known_error": "In our tests of r²SCAN on three strongly magnetic metals, the net moment's fall with pressure was within 12% of the measured one in two of them, but three times too small in YFe₂, and in 29 crystals whose d ln m/d ln V was 1 or more, another meta-GGA found no magnetic order in half, and typically differed by a factor of two in the rest."}, "notes": ["r²SCAN can give V, Cr or Mn moments that are too large, or that the real metal lacks, and may then make it far too soft. In one test, on ten metals in which a third or more of the atoms were of those elements and had at least 1 μB, three bulk moduli were 24 to 43% below the measured ones, and the rest within 18%.", "The remaining notes are on the crystal's structure and ground state.", "r²SCAN can give a metal moments that are too large, or that the real one lacks, and can choose the wrong order.", "r²SCAN's large moments on Mn made several metals' volumes over 5% too large in our tests."], "values": {"log_moment_slope_with_log_volume": 1.08, "hydrostatic_bulk_modulus_GPa": 83.1}, "structure": {"cell": {"a": 8.498, "b": 8.988, "c": 5.18}, "sites": [["Sc", "2a", 0, 0, 0], ["Mn", "4c", 0.2466, 0, 0.4975], ["Mn", "8e", 0.2456, 0.2538, 0.7655], ["Ga", "4c", 0.3379, 0, 0.9822], ["Ga", "4d", 0, 0.1659, 0.5087], ["Ga", "4d", 0, 0.3434, 0.0385]], "relaxed_in": "r²SCAN", "starting_structure": "a calculated one from the Alexandria database"}, "ground_state": {"method": "r²SCAN", "program": "dft", "energy_above_hull_meV_per_atom": 27, "magnetic_order": "antiferromagnetic"}, "notes_on_the_results": {"notes": ["With 2% less and more volume (steps of 0.02 in ln V), and the shape and atoms relaxed, in the same magnetic order, the pressure changes by +1.76 and −1.57 GPa, which is a bulk modulus of 83.1 GPa. Each 1% of volume changes a by 0.24%, b by 0.34% and c by 0.42%.", "The integral of the spin density's size, which is 1.68 μB per atom, changes by −2.16% when squeezed and by +2.14% when stretched, so d ln m/d ln V is 1.08.", "The remaining notes are on the crystal's structure and ground state.", "The crystal's relaxation began in space group Immm with 13 atoms in the primitive cell, and didn't keep that symmetry."]}, "run_times": {"this_property": ["r²SCAN relaxation in a fixed cell, 6 runs (26 atoms, 224 k-points, spin-polarised): from 3.0 min (3 steps) to 7.2 min (4 steps) on 16 vCPUs, summing to 28 min."]}}